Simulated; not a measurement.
{"material": "amorphous Sb₆Se₈₀Te₁₄", "family": "infrared chalcogenide glasses", "design": {"base": "Se", "second": "Te", "second_percent": 14, "third": "Sb", "third_percent": 6, "fourth": null, "fourth_percent": 0}, "nominal_atomic_percent": {"Sb": 6.0, "Se": 80.0, "Te": 14.0}, "method": "A learned potential (a NEP) cooled 6 melts of about 100 atoms (starting temperature 1200 K) at 0.7 K/ps, under 0.3 GPa, and another, PET-MAD, annealed them. r²SCAN+rVV10 then relaxed each glass's atoms and volume at 0 K. The melts were cooled under a load, which was chosen to bring six trial glasses near their measured densities. So fast a quench leaves more disorder than a real glass has, and the composition may really crystallise or unmix. VASP then calculated the cells in r²SCAN+rVV10 at one k-point, without spin. A cell counts as relaxed if no force is over 0.15 eV/Å. A learned potential proposes how the ions follow a strain or a field, and directions in which it slides are pinned. That can leave one cell's modulus a fifth too high. The moduli are Voigt's averages, an upper bound. Neighbours are counted within 0.4 Å of the sum of their covalent radii but not across four-membered rings, and their means are over the atoms. The mean bond length averages each kind of bond's median. The formation energy is from the elements' crystals and molecules, whose runs had their own cutoff and k-meshes, with no correction. The electrons' responses are plain r²SCAN's. The spectrum is of independent electrons on a finer mesh, with the empty bands raised by HSE06's shift. Tauc's line is fitted where α is 100,000 to 400,000 per cm. The index is at 1550 nm, from that spectrum alone. The index leaves out the defects' absorption, below the Tauc gap or under 0.25 eV in r²SCAN. A nearly gapless cell's index can be a fifth from the others'.", "check_against_measurements": {"summary": "Against measurements on chalcogenide films and glasses, this method's mean error, and its root-mean-square error in a change, were: density 3% low and 4% (32 cases, and 1 with no value); Young's modulus 14% low and 20% (32 cases); index 7% high and 11% (18 cases); dielectric constant κ 4% high and 24% (8 cases, and 2 with no value); Tauc gap 22% low and 29% (27 cases). Over amorphous materials of all sorts, they were 1% high and 2% for 50 bond lengths, and 1% high and 13% for 53 coordination numbers. Between like materials the Tauc gap did no better than predicting no change. There were too few cases to judge dielectric constant κ. No formation energy or thermal conductivity was compared.", "properties": {"density": {"bar": "met", "least_change_taken_as_resolved": "10%"}, "Young's modulus": {"bar": "missed, with an error in a change of 20%, against a bar of 13% and 44% for predicting no change", "least_change_taken_as_resolved": "22%"}, "refractive index": {"bar": "missed, with an error in a change of 11%, against a bar of 3.5% and 22% for predicting no change", "least_change_taken_as_resolved": "13%"}, "mean bond length": {"bar": "missed, with an error in a change of 2.7% among films, against a bar of 2% and 22% for predicting no change", "least_change_taken_as_resolved": "4%"}, "mean coordination number": {"bar": "missed, with an error in a change of 13% (15% among films), against a bar of 10% and 69% for predicting no change", "least_change_taken_as_resolved": "17%"}}, "failed": {"Tauc gap, between like materials": "an error in a change of 29%, against a bar of 9% and 24% for predicting no change"}}, "remarks": ["Tauc's line is fitted to the cells' mean r²SCAN spectrum of independent electrons, raised by that much, where α is 100,000 to 400,000 cm⁻¹."], "density_g_per_cm3": {"mean": 4.624, "standard_error": 0.023, "cells": 5}, "youngs_modulus_gpa": {"mean": 13.813, "standard_error": 0.617, "cells": 5}, "refractive_index": {"mean": 3.21, "standard_error": 0.064, "cells": 3}, "static_dielectric_constant": {"mean": 13.343, "standard_error": 1.15, "cells": 2}, "tauc_gap_ev": {"mean": 1.014, "standard_error": 0.036, "cells": 3}, "mean_coordination": {"mean": 2.136, "standard_error": 0.015, "cells": 5}, "mean_bond_length_angstrom": {"mean": 2.484, "standard_error": 0.009, "cells": 5}, "formation_energy_ev_per_atom": {"mean": 0.067, "standard_error": 0.003, "cells": 5}, "reuss_lower_bound_on_youngs_modulus_gpa": 12.187, "neighbours": {"Sb": {"Se": {"number": 3.3, "median_distance_angstrom": 2.64}, "Te": {"number": 0.067, "median_distance_angstrom": 3.02}}, "Se": {"Sb": {"number": 0.248, "median_distance_angstrom": 2.64}, "Se": {"number": 1.385, "median_distance_angstrom": 2.36}, "Te": {"number": 0.378, "median_distance_angstrom": 2.593}}, "Te": {"Sb": {"number": 0.029, "median_distance_angstrom": 3.02}, "Se": {"number": 2.157, "median_distance_angstrom": 2.593}, "Te": {"number": 0.143, "median_distance_angstrom": 2.787}}}, "spectrum": {"note": "Near and below the gap it includes the defect states that so fast a quench leaves.", "photon_energy_ev": [0.5, 1.0, 1.5, 2.0, 2.5, 3.0, 3.5, 4.0], "epsilon_2": [2.055, 1.228, 3.134, 6.037, 8.407, 9.675, 10.175, 9.82]}, "notes_on_the_results": {"remarks": ["Cell 1 gave no relaxation. The relaxation stalled.", "Cell 3 gave no response to a field. Its gap in r²SCAN is under 0.25 eV, which is too narrow for a finite field.", "HSE06's highest filled and lowest empty levels at Γ, which may be a defect's, lie 0.88, 0.23, 1.23 eV apart in the cells. It puts the six levels on each side of the gap 0.43 eV further apart, on average, than r²SCAN does.", "The cells' own indices are 3.181, 3.329, 3.115, and those cells' mean density is 4.616 g/cm³."]}, "run_times": ["melt and quench on a learned NEP in LAMMPS, and an anneal on PET-MAD-S 1.6, 6 runs (100 atoms): 984 to 1,015 s each on 4 vCPUs (AMD EPYC).", "r²SCAN+rVV10 relaxation in VASP, 6 runs (100 atoms): 864 to 2,783 s each on 16 vCPUs (AMD EPYC, Intel Xeon).", "r²SCAN response to a field in VASP, 2 runs (100 atoms): 3,344 to 3,828 s each on 16 vCPUs (AMD EPYC).", "r²SCAN+rVV10 force constants in VASP, 2 runs (100 atoms): 551 to 792 s each on 16 vCPUs (Intel Xeon).", "r²SCAN+rVV10 elastic constants in VASP, 5 runs (100 atoms): 937 to 3,634 s each on 16 vCPUs (AMD EPYC).", "HSE06 levels in VASP, 3 runs (100 atoms): 170 to 283 s each on 16 vCPUs (AMD EPYC).", "r²SCAN optical spectrum in VASP, 3 runs (100 atoms): 721 to 1,013 s each on 16 vCPUs (AMD EPYC).", "r²SCAN response to a field in VASP, with no result: 131 s on 16 vCPUs (AMD EPYC)."]}